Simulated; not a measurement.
{"formula": "LiV2(PO4)3", "space_group": "P2_1/c", "property": "magnetic ordering temperature, exchange couplings and magnons", "method": {"name": "r²SCAN+U (U = 1 eV on V) fit to collinear orders' energies, with a classical Monte Carlo", "program": "The DFT code and UppASD 6.0.2", "known_error": "On oxides and fluorides with a U it was mostly too low, and came within a quarter of the measured ordering temperature for 7 of 9 in our first test but only 1 of 11 in a second, where it gave 0.1 to 2 times the measured one, and it was far too high for a ferromagnetic iodide."}, "notes": ["The couplings are from the energies of collinear orders, with the relaxed crystal held. 23 runs were made, in cells of up to 144 atoms. The k-meshes have 6 to 12 points.", "The Curie–Weiss temperature is much rougher than an ordering temperature, and can have the wrong sign where couplings compete.", "A coupling's neighbours are the number of such pairs that an atom of its first site has, on average.", "With the same couplings, quantum spins S would have mean-field and Curie–Weiss temperatures (S + 1)/S times as large as these classical ones.", "With a U the couplings and magnons may still be too strong. Classical spins order too low, which can hide that in the temperature.", "An element's sites are numbered as they come in the structure.", "The remaining notes are on the crystal's structure and ground state.", "A real form can lie above another if it is made at high pressure or temperature. DFT can also misrank two forms, as r²SCAN puts rutile above anatase, and hcp Co above bcc.", "r²SCAN+U can choose the wrong magnetic order, or give one to a crystal that really has none.", "A U can give moments to a compound with one d electron that really has none, as it does the metal SrVO₃, and VO₂, whose ions really pair."], "caution": "The crystal's structure or ground state is in some doubt; see the notes after the results.", "values": {"curie_temperature_K": 17, "mean_field_temperature_K": 27, "curie_weiss_temperature_K": 27, "model_keeps_the_order": true, "magnon_bandwidth_meV": 23, "spin_wave_stiffness_meV_Å2": 44, "exchange_stiffness_pJ_per_m": 0.17, "mean_spins_with_what_they_induce_μB": {"V1": 1.0, "V2": 1.0}, "chief_couplings": [{"pair": "V1–V2", "distance_Å": 4.58, "neighbours": 1, "J_meV": 2.63}, {"pair": "V1–V2", "distance_Å": 5.14, "neighbours": 1, "J_meV": 0.39}, {"pair": "V1–V2", "distance_Å": 5.24, "neighbours": 1, "J_meV": 0.11}, {"pair": "V1–V2", "distance_Å": 5.61, "neighbours": 1, "J_meV": -0.37}, {"pair": "V1–V2", "distance_Å": 5.83, "neighbours": 1, "J_meV": 0.97}, {"pair": "V1–V2", "distance_Å": 5.87, "neighbours": 1, "J_meV": 0.25}, {"pair": "V1–V2", "distance_Å": 5.95, "neighbours": 1, "J_meV": 0.42}, {"pair": "V1–V2", "distance_Å": 5.95, "neighbours": 1, "J_meV": 0.1}, {"pair": "V1–V2", "distance_Å": 5.98, "neighbours": 1, "J_meV": 0.23}, {"pair": "V1–V2", "distance_Å": 6.07, "neighbours": 1, "J_meV": 0.15}, {"pair": "V1–V1", "distance_Å": 4.91, "neighbours": 1, "J_meV": 0.14}, {"pair": "V1–V1", "distance_Å": 5.1, "neighbours": 1, "J_meV": 0.5}, {"pair": "V1–V1", "distance_Å": 5.31, "neighbours": 2, "J_meV": 0.16}, {"pair": "V2–V2", "distance_Å": 5.01, "neighbours": 1, "J_meV": 1.51}, {"pair": "V2–V2", "distance_Å": 5.25, "neighbours": 2, "J_meV": 0.74}]}, "structure": {"cell": {"a": 8.327, "b": 8.551, "c": 14.331, "beta": 125.25}, "sites": [["Li", "4e", 0.0112, 0.2189, 0.3234], ["V", "4e", 0.1422, 0.5395, 0.3847], ["V", "4e", 0.3723, 0.5326, 0.12], ["P", "4e", 0.0358, 0.1131, 0.642], ["P", "4e", 0.25, 0.6181, 0.6466], ["P", "4e", 0.4601, 0.2473, 0.4915], ["O", "4e", 0.0079, 0.2294, 0.1834], ["O", "4e", 0.0811, 0.5104, 0.2324], ["O", "4e", 0.0935, 0.5754, 0.6681], ["O", "4e", 0.162, 0.5642, 0.9674], ["O", "4e", 0.1756, 0.5771, 0.5253], ["O", "4e", 0.1966, 0.1218, 0.6232], ["O", "4e", 0.2601, 0.1722, 0.933], ["O", "4e", 0.279, 0.7053, 0.1678], ["O", "4e", 0.3753, 0.6285, 0.4349], ["O", "4e", 0.4352, 0.5204, 0.7303], ["O", "4e", 0.4814, 0.189, 0.3985], ["O", "4e", 0.4839, 0.1219, 0.5728]], "relaxed_in": "r²SCAN+U (U = 1 eV on V)", "starting_structure": "a measured one from the Crystallography Open Database"}, "ground_state": {"method": "r²SCAN+U", "program": "dft", "energy_above_hull_meV_per_atom": 7, "magnetic_order": "ferromagnetic"}, "notes_on_the_results": {"notes": ["They are fitted to E = −Σ J e·e over pairs of unit vectors, so a positive J favours parallel spins. There are 16 couplings, out to 6.1 Å, which take in those of longer bonds. Of the couplings, 1 is too small to tell from none, and taken as none. The fit misses the energies by 0.06 meV per spin, where those energies span 5.5 meV per spin.", "All of one atom's couplings add up to: V1 +5.84, V2 +7.87 meV.", "In the model this order is stable against every small turn, so no spiral, canting or other order lies lower.", "The magnons are from linear spin-wave theory without anisotropy. Their stiffness is the geometric mean of three principal values that run from 32 to 69 meV Å².", "The remaining notes are on the crystal's structure and ground state.", "Another structure of this formula, one from the Materials Project in space group R-3c, lies 6 meV per atom below the crystal."]}, "run_times": {"this_property": ["r²SCAN+U single point, 23 runs (spin-polarised): from 21 s (72 atoms, 12 k-points) to 2.4 min (144 atoms, 6 k-points) on 16 vCPUs, summing to 20 min.", "UppASD, classical Heisenberg Monte Carlo temperature scan with the model's ground state and spin waves (8 spins and 54 couplings per cell, supercells of some thousands of spins): 19 s on 16 vCPUs (AMD EPYC).", "Together these used 5.4 vCPU-hours."]}}